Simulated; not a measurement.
{"formula": "PbV2Cl6", "space_group": "P-31m", "property": "magnetic ground state among collinear orders", "method": {"name": "r²SCAN+U+rVV10 (U = 1 eV on V)", "program": "dft", "known_error": "On oxides and halides with a U in our tests, it told rightly whether a magnet has a net moment or is an antiferromagnet in 158 of 184, missed measured ordered moments by 0.3 μB on average, and gave an order to 10 of 11 that really have none. Its competing phases and elements may have used any of our builds. Put on one zero, their energies agreed within 0.13 meV per atom in nine of ten, but about one magnetic run in fifty ended in another state."}, "notes": ["The moments are spins alone, and a site's is that within a sphere whose radius is about 0.4 of its atom's shortest bond.", "The values with spin–orbit coupling rest on a further run, with no atom moved and the spins started along c. All the others leave it out.", "In our tests on five chlorides and bromides, the gap in r²SCAN with a U was up to 1.5 eV too narrow.", "With spin–orbit coupling a gap in r²SCAN+U+rVV10 is usually too narrow, so it needn't be nearer the real one than the gap without."], "caution": "Some of these results are doubtful; see the notes after them.", "values": {"magnetic_order": "antiferromagnetic", "kind_of_order_is_decided_in_this_method": true, "net_moment_μB_per_formula_unit": 0.0, "site_moments_μB": {"V": [2.47, -2.47]}, "with_spin_orbit": {"sizes_of_spin_moments_μB": {"V": 2.47}}, "without_it_on_the_same_k_points": {"sizes_of_spin_moments_μB": {"V": 2.47}}, "list_of_orders": [{"order": "the ground state's order (spins opposed in all of the V–V pairs at 3.73 Å and all at 6.15 Å)", "energy_meV_per_magnetic_atom": -3.4}, {"order": "spins opposed in all of the V–V pairs at 3.73 Å and none at 6.15 Å", "energy_meV_per_magnetic_atom": -3.0}, {"order": "spins opposed in 2/3 of the V–V pairs at 3.73 Å and all at 6.15 Å", "energy_meV_per_magnetic_atom": -2.6}, {"order": "spins opposed in 1/3 of the V–V pairs at 3.73 Å and all at 6.15 Å", "energy_meV_per_magnetic_atom": -1.9}, {"order": "parallel spins", "energy_meV_per_magnetic_atom": 0}]}, "structure": {"cell": {"a": 6.419, "c": 6.209}, "sites": [["Pb", "1a", 0, 0, 0], ["V", "2d", "1/3", "2/3", 0.5], ["Cl", "6k", 0.365, 0, 0.2714]], "relaxed_in": "r²SCAN+U+rVV10 (U = 1 eV on V)", "starting_structure": "a calculated one from the Alexandria database"}, "ground_state": {"method": "r²SCAN+U+rVV10", "program": "dft", "energy_above_hull_meV_per_atom": 33}, "notes_on_the_results": {"notes": ["By their coarse meshes of k-points, the list's energies can be several meV off.", "Spins are opposed in all of the V–V pairs at 3.71 Å.", "This is the lowest state found from nine collinear starts. The list's distances and energies, per V, are from rougher runs with fewer k-points, on the structure relaxed from parallel spins. With the two compared states relaxed and with the full k-points, this state lies 5.0 meV per V below parallel spins. The list leaves out further states, from −1.7 up."]}}